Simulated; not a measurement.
{"material": "amorphous Ti₇₁Al₂₀Nb₉ oxide", "nominal_atomic_percent": {"Al": 6.79, "Nb": 3.06, "O": 66.04, "Ti": 24.11}, "how_its_cells_were_made": "The learned potential PET-MAD-S 1.6 cooled 6 melts of about 101 atoms (starting temperature 2800 to 3300 K) at 62 to 72 K/ps, with its pressure corrected to DFT's, to 45% of their starting temperature, and then to 300 K in a few ps. VASP, in r²SCAN+rVV10 without spin, then relaxed each glass's atoms and volume at 0 K. Springs kept the hot anions from pairing. So fast a quench leaves more disorder than a real glass has, and the composition may really crystallise or unmix.", "cells": 6, "density": {"method": "The volume that VASP's r²SCAN+rVV10 gave after the learned potential's quench.", "known_error": "It was 4% from the measured density (root mean square) in 45 oxide glasses and dense films.", "g_per_cm3": 3.92}, "thermal_conductivity": {"method": "Calculated by the harmonic theory of Allen and Feldman, in r²SCAN+rVV10 without spin, by our plane-wave PAW DFT code. That relaxed each cell's atoms again at its volume, to 0.003 eV/Å, and found its force constants by perturbation theory, at 500 eV and Γ. They were interpolated to 4×4×4 wavevectors, with the long-ranged forces of the Born charges. A mode's diffusivity sums its couplings to the others by the heat flux, and we gave that sum's delta function a Gaussian's standard deviation of 1.2 to 1.3 meV, which is four spacings of the lower half of the modes. The modes have Bose–Einstein statistics, and the structure is frozen at every temperature. Anharmonicity, the long free paths of sound waves, any electrons' heat and a film's interfaces are left out.", "known_error": "It usually reads low, and it failed its check on films. For about 55 bulk oxide glasses at room temperature, it gave a median 0.8 of the measured value, and 0.65 to 1.1 for eight in ten. About a quarter of those were measured as diffusivities, which we multiplied by our own heat capacities. For 19 oxide and nitride films the median was 0.8 too, but that range was 0.5 to 1.6, and it predicted the changes between one laboratory's films no better than assuming none. In–Zn and In–Ga–Zn oxides read 0.45 to 0.75, and no oxide of Hf or Zr could be checked. Other temperatures are nearly unchecked, and the cold values can be much lower still, as Si₃N₄'s was at 100 K.", "numerical_tests": "In tests on three to fourteen oxide cells each, other k-points, a higher cutoff or HSE06 moved the value at 300 K by under 2%. Twice the atoms moved Al₂O₃'s by 2%, and SiO₂'s by −1 ± 8%. VASP's force constants, with our own sum, agreed within 3% in two cells.", "cautions": ["Some of these results are doubtful; see the notes after them."], "at_300_k_w_per_m_k": 1.22, "its_standard_error_over_the_cells": 0.02, "by_cell_at_300_k_w_per_m_k": {"1": 1.22, "2": 1.17, "3": 1.27, "4": 1.27, "5": 1.15, "6": 1.24}, "thermal_diffusivity_at_300_k_mm2_per_s": 0.468, "by_temperature_w_per_m_k": {"100 K": 0.522, "150 K": 0.783, "200 K": 0.977, "250 K": 1.12, "300 K": 1.22, "400 K": 1.35, "500 K": 1.42, "600 K": 1.47}, "notes_on_the_results": {"cautions": ["In cell 6, some interpolated modes away from Γ are imaginary, and are left out.", "In cell 6, halving or doubling the Gaussian changes the value at 300 K by 10%.", "In cell 6, halving or doubling the Gaussian changes the value at 100 K by 23%."]}}, "minimum_thermal_conductivity": {"method": "Cahill and Pohl's formula, for comparison, with the speeds of sound from Voigt's averages of VASP's r²SCAN+rVV10 elastic constants. For those a learned potential proposed how the ions follow a strain.", "known_error": "For about 75 oxides and nitrides, the value at 300 K was a median 1.0 times the measured one, and 0.7 to 1.6 for eight in ten. Such cells' Young's moduli average about a fifth under the measured ones, so the speeds are probably a tenth low.", "longitudinal_and_transverse_speeds_km_per_s": [6.75, 3.6], "at_300_k_w_per_m_k": 1.3, "at_high_temperature_w_per_m_k": 1.5}, "thermodynamics": {"method": "Our harmonic sums over the same r²SCAN+rVV10 modes of our DFT code, at constant volume.", "known_error": "They weren't checked against measurements. They leave out anharmonicity, expansion, the glass transition and the configurational entropy.", "heat_capacity_j_per_g_k": {"100 K": 0.225, "150 K": 0.376, "200 K": 0.5, "250 K": 0.594, "300 K": 0.665, "400 K": 0.757, "500 K": 0.811, "600 K": 0.844}, "vibrational_entropy_at_300_k_j_per_k_and_mole_of_atoms": 16.2, "zero_point_energy_mev_per_atom": 77.6}, "vibrations": {"method": "Our sums over the same harmonic r²SCAN+rVV10 modes and Allen–Feldman diffusivities of our DFT code, with the cells pooled. A participation ratio is 1 where all atoms share a mode's energy equally.", "known_error": "They weren't checked against measurements. In four cells of various glasses, VASP's wavenumbers agreed within about 5 cm⁻¹ (root mean square). So small a cell describes the lowest band poorly, and overstates a localised mode's participation ratio.", "columns": ["per cent of the modes", "their mean diffusivity in mm²/s", "per cent of the conductivity at 300 K", "their mean participation ratio at Γ", "per cent of the infrared intensity at Γ, by the Born charges of every cell"], "by_wavenumber_per_cm": {"0 to 100": [4.1, 0.975, 11.7, 0.3, 0.7], "100 to 200": [14.4, 0.581, 23.9, 0.42, 4.4], "200 to 300": [17.5, 0.491, 22.9, 0.47, 12.5], "300 to 400": [16.0, 0.423, 16.2, 0.48, 19.3], "400 to 500": [14.6, 0.365, 11.0, 0.44, 21.6], "500 to 600": [12.4, 0.318, 6.9, 0.39, 18.9], "600 to 700": [8.1, 0.29, 3.4, 0.32, 11.0], "700 to 800": [5.8, 0.337, 2.2, 0.29, 5.2], "800 to 900": [5.0, 0.334, 1.5, 0.21, 4.7], "900 to 1000": [2.1, 0.241, 0.3, 0.09, 1.5], "1000 to 1100": [0.2, 0.033, 0.0, 0.02, 0.2]}}, "dielectric_response": {"method": "Perturbation theory in r²SCAN+rVV10 by our DFT code, on a shifted 2×2×2 mesh, with the ions' part from the harmonic modes at Γ. One soft mode can dominate that part in a cell, so these are medians over every cell.", "known_error": "These weren't themselves checked against measurements. In 356 oxide cells both constants were a median 2% above those of a method in VASP, whose static constant erred by about 25% against measured oxides. That one was 1.6 to 1.8 times too high for five of nine films with much La or Zr, and only 0.4 to 0.6 of the four highest measured constants, those of Nb₂O₅, SrTa₂O₆, LaLuO₃ and a bismuth borate.", "electronic_dielectric_constant": 5.1, "static_dielectric_constant": 25.5, "mean_born_charges_e": {"Al": 3.4, "Nb": 6.34, "O": -2.48, "Ti": 5.07}}, "run_times": ["r²SCAN+rVV10 relaxation, perturbation theory with a field and Allen–Feldman sums in our DFT code, 6 runs (100 to 103 atoms): 446 to 578 s each on 16 vCPUs (AMD EPYC)."]}